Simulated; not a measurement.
{"formula": "Rh4Pt4Sn", "space_group": "I4/mmm", "property": "Mössbauer parameters", "of": {"nucleus": "119Sn"}, "method": {"name": "r²SCAN", "program": "dft", "known_error": "In our tests its isomer shifts missed 27 measured ones by 0.12 mm/s on average, and its splittings were typically a quarter off, and too large for tin(II)."}, "notes": ["The parameters are for atoms at rest. Velocities are for the γ ray of 23.87 keV. The splitting has the sign of eQVzz, for the excited level's tabulated quadrupole moment Q of −132 mb (Stone, IAEA, INDC(NDS)-0833, 2021).", "The isomer shift is against CaSnO₃ or SnO₂, from the density at the nucleus by a straight line that is fitted to the measured shifts of 27 sites. How well it ranks similar crystals hasn't been tested.", "Spin–orbit coupling is left out, which can move the gradients at and beside Pt and Sn. In our tests it moved some heavy elements' by next to nothing, and Bi's in Bi₂Se₃ by over half."], "structure": {"cell": {"a": 8.331, "c": 3.888}, "sites": [["Rh", "8h", 0.3342, 0.3342, 0], ["Pt", "8i", 0.3308, 0, 0], ["Sn", "2a", 0, 0, 0]], "relaxed_in": "r²SCAN", "starting_structure": "a calculated one from the Alexandria database"}, "values": {"sites": {"Sn": {"isomer_shift_mm_per_s": 1.07, "quadrupole_splitting_mm_per_s": 0.14, "Vzz_1e21_V_per_m2": -1.65, "asymmetry": 0, "Vzz_axis": "along c"}}}, "ground_state": {"method": "r²SCAN", "program": "dft", "energy_above_hull_meV_per_atom": 38, "magnetic_order": "none"}, "notes_on_the_results": {"notes": ["By Löwdin's projections, Sn's valence shell holds 1.25 s and 2.70 p electrons, of which the p orbital along the axis of Vzz holds 0.88 electrons, and the two across it 0.91 each on average. These counts move charge from anions to cations, so they compare only between sites with like neighbours, and to about 0.03 electron. In our tests an imbalance of under 0.2 electron followed the gradient poorly. In a few test crystals an s electron was worth about +3.6 mm/s of shift, and a p electron −0.4."]}, "run_times": {"this_property": ["r²SCAN single point with electric field gradients (9 atoms, 3,000 k-points): 15 s on 16 vCPUs (AMD EPYC).", "r²SCAN single point with electric field gradients (9 atoms, 1,440 k-points): 26 s on 4 vCPUs (AMD EPYC).", "r²SCAN single point (9 atoms, 648 k-points): 26 s on 4 vCPUs (AMD EPYC).", "Together these used 7.5 vCPU-minutes."]}}